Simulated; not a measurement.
{"molecule": "SnCl2(NH2)", "what": "The cross section and rate for the ionisation of amidodichlorotin by electrons, with its polarisability, in the gas", "formula": "H2Cl2NSn", "ligands": {"NH2": "amido"}, "about": "Each species is calculated as one molecule in vacuum, in its lowest form found. Molecules are chosen to fill series, and some have never been made.", "series": ["The ions of MCl2(NH2), in the gas", "The ions of Sn(NH2)X2, in the gas", "The ions of SnCl2X, in the gas", "The ions of SnClₙ(NH2), in the gas", "The ions of SnCl₃₋ₙ(NH2)ₙ, in the gas", "The ions of SnCl2(NH2)ₙ, in the gas"], "method": {"structure": "The lowest form found of the neutral, a doublet, from starts that the learned potential OrbMol-v2 proposed. It was relaxed in ωB97X-D3(BJ), in PySCF.", "cross_section": "The binary-encounter-Bethe (BEB) model of Kim and Rudd (Phys. Rev. A 50, 3954), a formula with no fitted constant, on the binding and kinetic energies of Hartree–Fock orbitals from PySCF 2.15.1. Those are in def2-TZVP. The level with the largest share (92%) of the orbital that ωB97X-D3(BJ)'s ion lacks is moved to ωB97M-V's vertical ionisation energy, as is any that lies above that, and the others keep Hartree–Fock's energies, which are often too deep. The rates depend strongly on those levels, so they're rougher than the peak. It's the total over all the ions that a collision gives, but leaves out excitation followed by autoionisation. Orbitals of like energies are listed together. Atoms beyond Ne have that basis uncontracted, and SBKJC core potentials, after Huo and Kim (Chem. Phys. Lett. 319, 576). Ionisation from those cores is left out.", "on_G₀W₀'s_levels": "The same sum, on ωB97X-D3(BJ)'s orbitals in that basis, with their binding energies from PySCF's G₀W₀ (density-fitted, by analytic continuation), and with no level moved. Each estimates a band of the photoelectron spectrum, without spin–orbit coupling, though beyond about 20 eV a real band often breaks up into satellites. Levels that DFT puts deeper than 40 eV only keep DFT's energies, and are marked so. A level's make-up is Löwdin's, in the free atoms' orbitals. Each spin has levels of its own, which only roughly stand for the ion's multiplets.", "dipole_and_polarisability": "ωB97M-V without its VV10 term, in PySCF, with all electrons in x2c-TZVPPall and diffuse functions. The polarisability is the electronic part alone, from the dipole in small static fields."}, "checks_against_measurements": ["On 13 measured peak cross sections of main-group molecules (etchants, CO2 and halides of Si, Ga, Ge and Sn), BEB on Hartree–Fock's levels is off by a mean of 1.54 Å² (20.6%), and it misses the limits that were set beforehand (20% in values, 50% in their differences, and 85% of those with the right sign). Its mean signed error is -9.8%, and its largest is 3.71 Å². Its differences between related molecules are 38% off, and 10 of the 11 that are clearly not zero have the right sign. On those 13, BEB on G₀W₀'s levels is off by 22.7%, and misses the limits too. On 7 more (alcohols, oxides of nitrogen and C2H2), which are too few to judge, the two are off by 12.5% and 20.6%, or 16.1% and 19.5% with a rough value for SiMe4.", "The rates, and the cross sections away from the peak, aren't checked.", "On 240 measured photoelectron bands up to 20 eV, of 50 small closed-shell molecules with no metal (matched in order), G₀W₀ is off by a mean of 0.24 eV (1.6%) and at most 1.0 eV, which passes the limit of 3% that was set beforehand. On 58 measured first bands of closed shells, many with heavy atoms, G₀W₀ is off by a mean of 0.15 eV (1.3%) and at most 0.5 eV, which passes the limit of 3% that was set beforehand. Radicals' aren't checked.", "On 16 measured polarisabilities (of hydrides, halides, three metallocenes and OsO4), ωB97M-V is off by a mean of 0.31 Å³ (3.6%), which passes the limit of 6% that was set beforehand, as do its trends. It had no case like this one, so this counts as unchecked."], "vertical_ionisation_energy_eV": {"ωB97M-V": 8.91, "PBE0-D3(BJ)": 8.84, "r²SCAN-D4": 8.8, "B2GP-PLYP-D3(BJ)": 8.8, "CCSD(T)": 8.76}, "Hartree–Fock_orbitals_[binding_eV,kinetic_eV,electrons]": [[9.8, 21.6, 1, "moved to the ionisation energy"], [11.1, 32.5, 1], [12.3, 23.2, 3], [12.6, 25.1, 3], [12.6, 30.1, 1], [12.9, 21.6, 1], [13.5, 21.4, 1], [13.5, 25.8, 1], [14.1, 21.8, 1], [14.2, 27.9, 1], [14.9, 29.2, 1], [17.5, 21.4, 1], [18.3, 35.0, 2], [18.4, 20.1, 1], [29.0, 14.8, 3], [29.5, 14.7, 1], [30.7, 45.9, 1], [31.6, 48.6, 1], [423.9, 602.0, 2]], "BEB_cross_section_Å²": {"10 eV": 0.12, "12 eV": 0.384, "15 eV": 1.85, "20 eV": 4.84, "30 eV": 8.75, "50 eV": 11.8, "70 eV": 12.2, "100 eV": 11.7, "200 eV": 8.99, "500 eV": 5.14, "1000 eV": 3.08}, "its_peak": {"eV": 68, "Å²": 12.2}, "BEB_rate_coefficient_for_Maxwellian_electrons_m³_per_s": {"kT = 2 eV": {"value": 3e-16, "with_the_methods'_highest_and_lowest_ionisation_energies": [3e-16, 3.2e-16]}, "kT = 3 eV": {"value": 2.5e-15, "with_the_methods'_highest_and_lowest_ionisation_energies": [2.5e-15, 2.6e-15]}, "kT = 5 eV": {"value": 1.7e-14, "with_the_methods'_highest_and_lowest_ionisation_energies": [1.7e-14, 1.7e-14]}, "kT = 10 eV": {"value": 8.8e-14, "with_the_methods'_highest_and_lowest_ionisation_energies": [8.8e-14, 8.9e-14]}}, "on_G₀W₀'s_levels": {"G₀W₀_levels_[binding_eV,kinetic_eV,electrons,make-up]": [[9.1, 24.5, 1, "28% Cl 3p, 25% Sn 5s"], [10.5, 34.8, 1, "69% N 2p"], [11.3, 36.0, 1, "59% N 2p, 33% Cl 3p"], [11.7, 23.9, 4, "96% Cl 3p"], [11.9, 23.8, 2, "95% Cl 3p"], [12.2, 21.2, 1, "80% Cl 3p"], [12.5, 22.1, 1, "62% Cl 3p"], [12.9, 21.6, 1, "84% Cl 3p"], [13.3, 22.0, 1, "85% Cl 3p"], [13.4, 28.6, 1, "42% Cl 3p, 35% N 2p"], [13.8, 29.8, 1, "40% N 2p, 35% Cl 3p"], [16.4, 20.4, 1, "32% Sn 5s, 29% N 2p"], [16.8, 19.2, 1, "38% Sn 5s, 26% N 2p"], [17.0, 35.6, 2, "64% N 2p, 32% H 1s"], [24.5, 14.7, 2, "89% Cl 3s"], [24.9, 15.9, 2, "82% Cl 3s"], [26.9, 47.0, 2, "59% N 2s, 26% H 1s"], [392.6, 601.5, 2, "100% N 1s", "DFT's"]], "BEB_cross_section_Å²": {"10 eV": 0.0895, "12 eV": 0.485, "15 eV": 2.52, "20 eV": 5.89, "30 eV": 10.2, "50 eV": 13.3, "70 eV": 13.7, "100 eV": 13.0, "200 eV": 9.89, "500 eV": 5.61, "1000 eV": 3.35}, "its_peak": {"eV": 66, "Å²": 13.7}, "BEB_rate_coefficient_for_Maxwellian_electrons_m³_per_s": {"kT = 2 eV": 3.8e-16, "kT = 3 eV": 3.2e-15, "kT = 5 eV": 2.1e-14, "kT = 10 eV": 1e-13}, "agreement": "Its first level, at 9.08 eV, is 2% above ωB97M-V's vertical ionisation energy. Its peak is 12% above that on Hartree–Fock's levels, and its rate at kT = 3 eV is 26% above theirs."}, "in_ωB97M-V": {"dipole_moment_D": 3.73, "mean_polarisability_Å³": 12.3}, "atoms_in_ωB97X-D3(BJ)_Å": "Sn 0.000 0.000 0.000; Cl 1.241 -1.760 0.889; Cl 1.395 1.858 -0.175; N -1.297 0.493 1.474; H -1.928 -0.253 1.746; H -1.837 1.332 1.292", "run_times": ["ωB97X-D3(BJ) relaxations of a neutral species, with its vibrations, and its single points in four functionals and with spin–orbit coupling, and its ions at that structure, its Hartree–Fock orbitals and its dipole in small fields, in PySCF (6 atoms): 621 s on 4 vCPUs (AMD EPYC).", "ωB97X-D3(BJ) single points of a neutral and its cation, with the neutral's Hartree–Fock orbitals and G0W0 levels, in PySCF (6 atoms): 99 s on 4 vCPUs (Intel Xeon)."]}